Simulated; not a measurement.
{"formula": "La6SbAs2P3", "space_group": "C2/m", "property": "band gap", "method": {"name": "HSE06, without phonons or spin–orbit coupling, but for the values that name the coupling", "program": "dft", "known_error": "In our tests HSE06 closed several narrow gaps, of up to 0.3 eV, and an optical one of 0.75 eV. A zero can also be false where the real crystal has a lower symmetry."}, "caution": "The crystal's structure or ground state is in some doubt; see the notes after the results.", "values": {"band_gap_eV": 0.0, "band_gap_with_spin_orbit_eV": 0.0}, "structure": {"cell": {"a": 19.029, "b": 4.358, "c": 8.744, "beta": 103.35}, "sites": [["La", "4i", 0.1663, 0, 0.586], ["La", "4i", 0.172, 0, 0.0834], ["La", "4i", 0.4991, 0, 0.264], ["Sb", "2a", 0, 0, 0], ["As", "4i", 0.3328, 0, 0.6654], ["P", "2c", 0, 0, 0.5], ["P", "4i", 0.3336, 0, 0.1681]], "relaxed_in": "r²SCAN+rVV10", "starting_structure": "a calculated one from the Alexandria database"}, "ground_state": {"method": "r²SCAN+rVV10", "program": "dft", "energy_above_hull_meV_per_atom": 22, "band_gap_eV": 0.0, "band_gap_with_spin_orbit_eV": 0.0, "magnetic_order": "none"}, "notes_on_the_results": {"notes": ["The valence and conduction bands overlap, by at least 0.19 eV.", "When HSE06 is made self-consistent with spin–orbit coupling, any gap is still under 0.05 eV.", "The remaining notes are on the crystal's structure and ground state.", "The ground state's bands, in r²SCAN+rVV10, touch or overlap only slightly, and that functional can close a real gap."]}, "run_times": {"this_property": ["HSE06 single point with band energies (12 atoms, 36 k-points, bands at 3 k-points): 41 s on 16 vCPUs (AMD EPYC).", "HSE06+SOC single point with band energies (12 atoms, 36 k-points, bands at 1 k-point): 2.0 min on 32 vCPUs (AMD EPYC).", "Together these used 74 vCPU-minutes."]}}